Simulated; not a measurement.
{"formula": "BaLaMnSnO6", "space_group": "Cm", "property": "refractive index and optical absorption", "method": {"name": "r²SCAN+U by independent particles, moved to HSE06's gap, without excitons, local fields, phonons or spin–orbit coupling", "program": "dft", "known_error": "We have no test on magnets, and in our tests on 54 other crystals with direct gaps over 1.2 eV, it missed the refractive index measured below the gap by 3% on average."}, "notes": ["In a magnet one shift for all transitions is crude, and those within an ion's own shell, which colour many such crystals, are missing. r²SCAN+U misplaces the f levels of La, so the transitions from or to them are unreliable.", "The onsets share the error of HSE06's gap. In our tests on 44 magnetic insulators of 3d metals, HSE06 missed the measured gap, mostly an edge of absorption, by 0.7 eV on average, and was usually too wide.", "Coordinates of k are in the reciprocal axes of the conventional cell.", "The remaining notes are on the crystal's structure and ground state.", "In our tests on oxides, the gap in r²SCAN with a U missed measured ones by 0.5 eV on average, and was about as often too wide as too narrow.", "r²SCAN+U can choose the wrong magnetic order, or give one to a crystal that really has none."], "values": {"refractive_index_at_long_wavelengths": 2.14, "electronic_permittivity": 4.59, "refractive_index_at_589_nm": 2.26, "refractive_index_at_589_nm_by_polarisation": {"at 55° from c": 2.2, "along b": 2.25, "at 22° from a": 2.31}, "birefringence_at_long_wavelengths": 0.108, "birefringence_at_589_nm": 0.117, "abbe_number": null, "onset_of_direct_absorption_at_1_per_μm_eV": 2.69, "onset_above_band_gap_eV": 0.58, "onset_of_direct_absorption_at_10_per_μm_eV": 2.9, "direct_absorption_at_589_nm_per_μm": 0, "efficiency_of_an_ideal_solar_cell_0.5_μm_thick_by_direct_absorption_percent": 6.7}, "structure": {"cell": {"a": 10.02, "b": 5.616, "c": 5.641, "beta": 122.98}, "sites": [["Ba", "2a", 0, 0, 0], ["La", "2a", 0.495, 0, 0.4756], ["Mn", "2a", 0.7513, 0, 0.2525], ["Sn", "2a", 0.2482, 0, 0.7442], ["O", "2a", 0.0096, 0, 0.5492], ["O", "2a", 0.4839, 0, 0.89], ["O", "4b", 0.2105, 0.2702, 0.4616], ["O", "4b", 0.2858, 0.244, 0.0557]], "relaxed_in": "r²SCAN+U (U = 1.7 eV on Mn)", "starting_structure": "a calculated one from the Alexandria database"}, "ground_state": {"method": "r²SCAN+U", "program": "dft", "energy_above_hull_meV_per_atom": 61, "magnetic_order": "ferromagnetic"}, "notes_on_the_results": {"notes": ["Every transition is moved up by 1.30 eV, which makes the least direct gap 2.69 eV, as in HSE06. The band gap in HSE06 is 2.11 eV, and without phonons nothing is absorbed between the two.", "The transition across r²SCAN+U's least direct gap, at a point near k = (1, 0.47, −0.5), is weak: its Kane energy 2|p|²/m is 0.74 eV, as a mean over polarisations. No transition at that point up to 3.0 eV higher has a mean Kane energy of 1 eV.", "Some polarisation reaches 1 per μm at 2.69 eV, and at 2.84 eV all of them do, a spread of 0.15 eV. The first polarisation lies nearly perpendicular to the bc plane and the last at 5° from c, 88° apart.", "Up to 10 eV, the mean ε₂, smoothed, has peaks of 2.3 at 3.0 eV, 1.8 at 4.5 eV, 4.6 at 6.7 eV and 4.9 at 9.1 eV.", "The mean index rises by 0.1691 from 656 to 486 nm, for an Abbe number of 7.4, which doesn't count, since the crystal absorbs at or near those wavelengths.", "Sunlight (AM1.5G) offers 12.3 mA/cm² above the band gap of 2.11 eV, of which a film 500 nm thick on a mirror, with no reflection at its front, absorbs 4.1 by direct transitions. With only the radiative loss of a perfect absorber with that gap, a film's efficiency would be 6.7%. With so indirect a gap a real film also absorbs with a phonon's help, as silicon does, and could be far more efficient.", "The remaining notes are on the crystal's structure and ground state.", "The gap depends on the magnetic order: on the k-points of the final runs in r²SCAN+U, an order with opposed spins at +3.3 meV per Mn has a gap about 0.4 eV wider than the given order's."]}, "run_times": {"this_property": ["HSE06 single point with band energies (10 atoms, 48 k-points, bands at 3 k-points, spin-polarised): 29 s on 16 vCPUs (AMD EPYC).", "r²SCAN+U single point with independent-particle optics, 2 runs (10 atoms, 384 k-points, spin-polarised): 49 s (1 k-point for the optics, 36 empty bands) and 6.6 min (52 empty bands) on 16 vCPUs (AMD EPYC).", "Together these used 2.1 vCPU-hours."]}}